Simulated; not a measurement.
{"formula": "WSb2O6", "space_group": "P-1", "property": "point defect", "of": {"defect": "interstitial O"}, "method": {"name": "HSE06 supercell at one k-point, with the atoms held where r²SCAN left them after a search in PBEsol, and corrected for its size", "program": "VASP 6.6.1, with our DFT code for the band gap and the permittivities, and pydefect 0.10.1 for the correction"}, "notes": ["Charges from +2 to −2 were calculated, in a supercell of 72 atoms whose images lie 10.0 Å apart. There, at one mean-value k-point, away from Γ, VASP relaxed 18 defect structures with PBEsol, and then, with r²SCAN, the best at each charge that the defect held. A relaxation stops, often at its first step in the second functional, once it is predicted to gain under 4 meV more in the first or 8 meV in the second, and that gain is counted. One that runs out of steps may have up to 50 meV left. The size correction (after Kumagai and Oba) uses a static permittivity of 19 to 76 by axis.", "Only its likeliest places were calculated, so a lower one may have been missed. Only the nearest neighbours are listed, so longer bonds may be left out.", "In such a compound of W, HSE06's gap may be too wide as well as too narrow, and the levels' depths err with it.", "The remaining notes are on the crystal's structure and ground state.", "The gap in r²SCAN is typically 20 to 30% too narrow, by our tests."], "caution": "Some of these results are doubtful; see the notes after them.", "structure": {"cell": {"a": 7.471, "b": 7.501, "c": 10.252, "alpha": 70.81, "beta": 71.17, "gamma": 83.31}, "sites": [["W", "2i", 0.2277, 0.2714, 0.0107], ["W", "2i", 0.2681, 0.7734, -0.0002], ["Sb", "2i", 0.0683, 0.1255, 0.671], ["Sb", "2i", 0.1279, 0.5683, 0.6682], ["Sb", "2i", 0.3787, 0.9235, 0.3335], ["Sb", "2i", 0.425, 0.374, 0.3319], ["O", "2i", 0.0246, 0.7439, 0.9432], ["O", "2i", 0.0895, 0.7337, 0.1866], ["O", "2i", 0.1241, 0.8023, 0.434], ["O", "2i", 0.1942, 0.3774, 0.5635], ["O", "2i", 0.2424, 0.0895, 0.1852], ["O", "2i", 0.2504, 0.4747, 0.0599], ["O", "2i", 0.2453, 0.0253, 0.9435], ["O", "2i", 0.2659, 0.4031, 0.813], ["O", "2i", 0.3079, 0.1173, 0.4354], ["O", "2i", 0.3833, 0.69, 0.5626], ["O", "2i", 0.4011, 0.7576, 0.8147], ["O", "2i", 0.4749, 0.7541, 0.0577]], "relaxed_in": "r²SCAN", "starting_structure": "a calculated one from the Materials Cloud three-dimensional crystals database, as copied in the data set Massive Atomic Diversity"}, "values": {"host_band_gap_eV": 2.44, "stable_charges": [2, 0, -2], "transition_levels": [{"charges": "+2/0", "above_valence_band_eV": 0.68, "below_conduction_band_eV": 1.76}, {"charges": "0/-2", "above_valence_band_eV": 2.08, "below_conduction_band_eV": 0.36}]}, "ground_state": {"method": "r²SCAN", "program": "our DFT code", "energy_above_hull_meV_per_atom": 0, "magnetic_order": "none"}, "notes_on_the_results": {"notes": ["VASP then ran HSE06 on five of the defect's structures and on the perfect cell, with the atoms held. Those are the states that were stable in r²SCAN or might become so, and the hybrid hasn't tested any other charge. The valence-band top is the perfect cell's highest level, moved by r²SCAN's step from its k-point to the true top, and the gap of 2.4 eV is HSE06's by our DFT code. These values leave out spin–orbit coupling, which narrows the ground state's gap by 0.02 eV.", "As the Fermi level rises through the gap, the defect's charge goes from +2 to 0, then −2. (+2/0) lies 0.68 eV above the valence-band top and 1.76 eV below the conduction-band bottom. It takes more than one electron at once (negative U), and there the charge +1 lies 0.12 eV higher. (0/−2) lies 2.08 eV above the valence-band top and 0.36 eV below the conduction-band bottom. It takes more than one electron at once (negative U), and there the charge −1 lies 0.35 eV higher.", "Counting from the valence-band top, the study from r²SCAN's energies, in the same gap, has (+2/0) at 0.64 eV; (0/−2) at 1.98 eV.", "At a charge of −2, it has 2 Sb at 1.93 to 1.96 Å. At a charge of 0, it has 1 Sb at 1.82 Å. At a charge of +2, it has 2 Sb at 1.92 to 1.99 Å.", "Not every starting structure settled in the search for a distortion that traps a hole at a charge of −2, so a lower state at a charge of −1 may have been missed."], "on_the_method": {"known_error": "This sort of defect wasn't checked systematically, but donors' levels deeper than 0.1 eV were 0.3 eV from measured ones on average, and anion vacancies' 0.5 eV."}}, "run_times": {"this_property": ["Our DFT code, r²SCAN single point (36 atoms, 18 k-points): 23 s on 4 vCPUs (Intel Xeon 6975P-C).", "Our DFT code, HSE06 single point (36 atoms, 18 k-points): 93 s on 32 vCPUs (AMD EPYC).", "Our DFT code, r²SCAN single point with band energies (36 atoms, 45 k-points, bands at 4 k-points): 56 s on 4 vCPUs (Intel Xeon 6975P-C).", "Our DFT code, r²SCAN DFPT Γ-point phonons, permittivity and Born charges with their ground state (36 atoms, 40 k-points, further k-points of its own for the field's response): 6.6 min on 16 vCPUs (AMD EPYC).", "Our DFT code, r²SCAN DFPT Γ-point phonons with their ground state (36 atoms, 140 k-points): 23 min on 16 vCPUs (AMD EPYC).", "pydefect, finite-size charge corrections, 29 runs: 2 to 4 s each on 4 vCPUs, summing to 79 s.", "Its runs, timed or not, include those on the perfect crystal, and the semilocal search for the defect's structures."]}}